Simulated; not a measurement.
{"formula": "AgAuSe", "space_group": "P2_1", "property": "Bader charges", "method": {"name": "r²SCAN+rVV10, with Bader's analysis of the density", "program": "our DFT code", "known_error": "In our tests on over 100 crystals, our DFT code's and VASP's mean charges of an element differed by 0.01 e in the median, and by about 0.3 e at most, in perchlorates, where our DFT code's match a calculation with all the electrons."}, "notes": ["A Bader charge is not an oxidation state: in a salt it's usually smaller, and in an alloy it also counts how the atoms share the space.", "Our own script averages the atoms' charges, and gives any maximum of the density on a bond between two like atoms of a non-metal or metalloid to those atoms.", "Electrons between the atoms, as in an electride, count as an atom's unless the density has a maximum there.", "The values leave out spin–orbit coupling.", "The remaining notes are on the crystal's structure and ground state.", "r²SCAN+rVV10 puts Cu's and Ag's filled d levels too high, so such a compound's gap is typically 0.6 to 1.1 eV too narrow, and can close."], "values": {"mean_charges_e": {"Ag": 0.32, "Au": -0.02, "Se": -0.3}, "mean_basin_volumes_Å3": {"Ag": 19.2, "Au": 23.7, "Se": 25.0}}, "structure": {"cell": {"a": 4.4, "b": 5.656, "c": 5.519, "beta": 98.65}, "sites": [["Ag", "2a", 0.0302, 0, 0.4419], ["Au", "2a", 0.0031, 0.8611, 0.9463], ["Se", "2a", 0.3564, 0.653, 0.2759]], "relaxed_in": "r²SCAN+rVV10", "starting_structure": "a calculated one from the Alexandria database"}, "ground_state": {"method": "r²SCAN+rVV10", "program": "our DFT code", "energy_above_hull_meV_per_atom": 59, "magnetic_order": "none"}, "notes_on_the_results": {"notes": ["The remaining notes are on the crystal's structure and ground state.", "Another structure of this formula, one from Alexandria in space group C2/m, lies 37 meV per atom below the crystal."]}, "run_times": {"this_property": ["Our DFT code, r²SCAN+rVV10 single point with Bader charges (6 atoms, 660 k-points): 16 s on 16 vCPUs (AMD EPYC)."]}}